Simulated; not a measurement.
{"formula": "LaScO3", "space_group": "R-3c", "property": "effective masses", "method": {"name": "r²SCAN without spin–orbit coupling or phonons, as the bare bands' conductivity masses, averaged over each edge's carriers at 300 K", "program": "The DFT code and BoltzTraP2 26.3.1", "known_error": "In our tests against HSE06 with spin–orbit coupling, r²SCAN's mean masses were 8% off for the electrons of 12 semiconductors and 13% off for the holes of nine, which were mostly too light."}, "notes": ["A carrier's mass is the harmonic mean over directions.", "The distance to the next band is the least at one k-point, among the states within 0.1 eV of the edge.", "The remaining notes are on the crystal's structure and ground state.", "The gap in r²SCAN is typically 20 to 30% too narrow, by our tests."], "values": {"electron_mass_mₑ": 2.3, "electron_masses_by_direction_mₑ": {"in the ab plane": 2.4, "along c": 2.1}, "electron_density_of_states_mass_mₑ": 2.8, "effective_density_of_conduction_states_at_300_K_per_cm3": 1.1e+20, "conduction_bottom_at": "Γ", "distance_to_the_next_conduction_band_eV": 0.14, "hole_mass_mₑ": 1.1, "hole_masses_by_direction_mₑ": {"in the ab plane": 1.5, "along c": 0.72}, "hole_density_of_states_mass_mₑ": 1.0, "effective_density_of_valence_states_at_300_K_per_cm3": 2.7e+19, "valence_top_at": "Γ", "distance_to_the_next_valence_band_eV": 0.27}, "structure": {"cell": {"a": 5.765, "c": 13.853}, "sites": [["La", "6a", 0, 0, 0.25], ["Sc", "6b", 0, 0, 0], ["O", "18e", 0.41, 0, 0.25]], "relaxed_in": "r²SCAN", "starting_structure": "a calculated one from the Open Quantum Materials Database"}, "ground_state": {"method": "r²SCAN", "program": "dft", "energy_above_hull_meV_per_atom": 22, "magnetic_order": "none"}, "notes_on_the_results": {"notes": ["The remaining notes are on the crystal's structure and ground state.", "The crystal lies 22 meV per atom above another structure of this formula, a measured one (COD 1532823) in space group Pnma."]}, "run_times": {"this_property": ["r²SCAN single point with band energies, 2 runs (10 atoms, 4×4×4 k-mesh): 9 s (bands at 49 k-points) and 12 s (bands at 159 k-points) on 4 vCPUs (AMD EPYC).", "r²SCAN single point with band energies, 3 runs (10 atoms, 4×4×4 k-mesh): from 6 s (bands at 320 k-points) to 8 s (bands at 276 k-points) on 16 vCPUs (AMD EPYC), summing to 21 s.", "BoltzTraP2, band interpolation and Boltzmann transport (10 atoms, 9 bands, 456 irreducible k-points): 8 s on 4 vCPUs (AMD EPYC).", "Together these used 7.5 vCPU-minutes."]}}